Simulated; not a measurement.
{"material": "amorphous Sb₁₉S₈₁", "family": "selector and phase-change alloys", "design": {"base": "S", "second": "Sb", "second_percent": 19, "third": null, "third_percent": 0, "fourth": null, "fourth_percent": 0}, "nominal_atomic_percent": {"S": 81.0, "Sb": 19.0}, "method": "One cell of this glass. A learned potential (a NEP) made a melt of about 100 atoms at 1400 K. The DFT code then cooled it on r²SCAN+rVV10's own forces, from 1200 to 300 K at 14 K/ps under 0.3 GPa, at Γ, with large-core PAW datasets, a cutoff of 300 eV, a smearing of 0.15 eV, steps of 7 fs and a loose convergence of the electrons. It then relaxed the atoms and the volume at 0 K, with its usual datasets. One cell's values scatter about the glass's. The load was chosen to bring six trial glasses near their measured densities when a learned potential cooled them. So fast a quench leaves more disorder than a real glass has, and the composition may really crystallise or unmix. The DFT code calculated the cells in r²SCAN+rVV10 at Γ, without spin. A cell counts as relaxed if no force is over 0.15 eV/Å. A learned potential proposes how the ions follow a strain or a field, and directions in which it slides are pinned. That can leave one cell's modulus a fifth too high. The moduli are Voigt's averages, an upper bound. Neighbours are counted within 0.4 Å of the sum of their covalent radii but not across four-membered rings, and their means are over the atoms. The mean bond length averages each kind of bond's median. The formation energy is from the elements' crystals, in the same build and at the same cutoff but on their own k-meshes, with no correction. The electrons' responses are plain r²SCAN's. ε∞ and the Born charges are by perturbation theory, on a shifted 2×2×2 mesh. The spectrum is the DFT code's, of independent electrons on a 2×2×2 mesh, with the empty bands raised by HSE06's shift. Tauc's line is fitted where α is 100,000 to 400,000 per cm. The index is at 1550 nm, from that spectrum alone. The index leaves out the defects' absorption, below the Tauc gap or under 0.25 eV in r²SCAN. From that cut up to the foot of the range of Tauc's fit, or to 0.2 eV above the cut if that is higher, ε₂ is capped by a curve of Tauc's form, (1 − cut/E)², which is scaled to meet the spectrum there, so that ε₂ falls to zero with no step. That shape is a choice. The cut, and the share of ε₂ that the cap keeps, are the whole glass's. A nearly gapless cell's index can be a fifth from the others'. In plain r²SCAN this cell's gap is 1.96 eV at Γ, but 1.88 eV on the spectrum's mesh, so a gap at Γ overstates its band gap.", "check_against_measurements": "None of these values has been checked against measurements.", "atoms_in_the_cell": {"S": 84, "Sb": 20}, "density_g_per_cm3": 2.836, "youngs_modulus_gpa": null, "mean_coordination": 2.192, "mean_bond_length_angstrom": 2.28, "formation_energy_ev_per_atom": -0.059, "static_dielectric_constant": 7.319, "refractive_index": 2.252, "tauc_gap_ev": null, "bulk_modulus_gpa": null, "shear_modulus_gpa": null, "electronic_dielectric_constant": 5.279, "hse06_gap_between_levels_at_gamma_ev": 2.539, "failures": [], "structure_relaxed_by_dft": {"cubic_cell_side_angstrom": 14.426, "positions_angstrom": {"S": [[1.266, 0.164, 1.979], [6.345, 12.486, 12.228], [11.193, 3.508, 9.956], [9.541, 4.832, 0.687], [10.19, 6.014, 7.137], [13.115, 11.43, 6.81], [9.542, 1.681, 2.489], [5.495, 4.649, 8.009], [2.054, 12.732, 1.559], [2.911, 2.728, 8.255], [9.421, 6.658, 12.362], [8.235, 9.324, 10.629], [1.973, 2.406, 13.692], [10.085, 1.45, 4.483], [8.291, 9.244, 3.557], [6.653, 2.364, 4.202], [7.194, 2.204, 12.024], [10.52, 11.565, 12.603], [2.655, 8.651, 4.833], [8.339, 1.512, 10.462], [7.284, 13.417, 2.046], [4.162, 11.786, 8.91], [3.225, 11.524, 7.081], [2.549, 13.896, 12.363], [2.661, 1.073, 4.843], [7.322, 0.912, 13.622], [13.958, 3.87, 7.384], [14.116, 7.095, 13.817], [5.725, 14.041, 13.401], [9.158, 12.417, 7.995], [5.97, 4.951, 1.635], [1.659, 12.909, 10.811], [7.953, 12.705, 9.646], [2.054, 2.324, 10.085], [4.0, 2.534, 13.223], [11.348, 4.121, 1.298], [1.508, 6.624, 7.706], [5.095, 11.04, 0.789], [3.791, 6.834, 13.331], [7.873, 12.35, 6.389], [13.536, 1.711, 4.505], [11.229, 6.998, 11.354], [5.83, 1.839, 6.018], [8.941, 8.587, 8.853], [2.965, 12.014, 3.263], [14.331, 5.087, 10.891], [6.536, 2.909, 7.644], [3.728, 4.523, 4.475], [1.369, 4.311, 14.03], [12.008, 9.998, 7.763], [5.741, 7.18, 10.749], [12.62, 13.185, 2.461], [13.357, 11.171, 10.538], [8.984, 5.891, 3.701], [8.479, 12.175, 0.965], [9.286, 4.743, 13.032], [4.613, 13.168, 3.874], [0.328, 0.059, 7.66], [6.419, 12.285, 3.589], [3.689, 8.108, 0.465], [1.426, 8.604, 8.266], [6.179, 9.193, 10.532], [11.557, 10.836, 9.605], [10.902, 3.23, 5.101], [1.935, 4.789, 1.538], [13.067, 14.302, 13.415], [6.907, 10.523, 6.388], [3.654, 10.073, 14.145], [0.08, 9.198, 1.836], [8.181, 9.092, 5.604], [6.661, 6.235, 7.365], [5.777, 6.587, 12.714], [6.593, 8.48, 2.694], [2.814, 11.259, 10.377], [7.186, 0.171, 9.372], [11.176, 2.019, 1.334], [11.545, 14.262, 10.222], [11.112, 9.018, 0.262], [12.958, 1.867, 12.916], [11.479, 9.981, 3.948], [13.468, 7.888, 5.243], [11.898, 12.941, 6.109], [0.58, 3.626, 2.633], [13.665, 9.625, 11.854]], "Sb": [[12.986, 1.649, 6.965], [10.772, 14.016, 12.572], [3.953, 1.154, 11.169], [7.12, 10.752, 13.838], [8.845, 4.506, 5.695], [4.69, 3.16, 2.732], [1.179, 6.745, 5.222], [12.952, 1.799, 10.387], [13.943, 10.015, 4.112], [8.573, 6.149, 8.996], [6.551, 6.175, 3.676], [12.661, 5.248, 9.023], [3.534, 9.064, 7.117], [0.001, 13.881, 4.024], [12.749, 7.58, 1.383], [2.684, 0.478, 7.222], [10.851, 12.306, 3.875], [12.543, 10.777, 13.799], [1.567, 3.314, 4.895], [12.717, 5.446, 12.675]]}}, "notes_on_the_results": {"why_null": "Values of tauc_gap_ev that aren't known to be sound are left out. Values of youngs_modulus_gpa, bulk_modulus_gpa and shear_modulus_gpa that aren't known to be sound are left out."}, "run_times": ["melt and quench on a learned NEP in LAMMPS, and an anneal on PET-MAD-S 1.6, of which only 4 hot melts are used here, 6 runs (97 to 104 atoms): 1,050 to 1,598 s each on 4 vCPUs (AMD EPYC).", "r²SCAN+rVV10 dynamics in the DFT code, for one of a quench's four stages, 16 runs (97 to 104 atoms): 264 to 473 s each on one H100.", "r²SCAN+rVV10 relaxation, 4 runs (97 to 104 atoms): 125 to 486 s each on 8 vCPUs (Intel Xeon).", "r²SCAN optical spectrum and HSE06 levels in the DFT code, 4 runs (97 to 104 atoms): 58 to 155 s each on 16 vCPUs (AMD EPYC, Intel Xeon).", "r²SCAN+rVV10 elastic constants in the DFT code, with the ions' moves proposed by the learned potential PET-MAD-S 1.6, 4 runs (97 to 104 atoms): 154 to 297 s each on 16 vCPUs (AMD EPYC, Intel Xeon).", "r²SCAN response to a field in the DFT code, 4 runs (97 to 104 atoms): 14 to 21 s each on one H100.", "r²SCAN+rVV10 force constants in the DFT code, along moves proposed by the learned potential PET-MAD-S 1.6, 4 runs (97 to 104 atoms): 106 to 226 s each on 16 vCPUs (AMD EPYC, Intel Xeon)."]}